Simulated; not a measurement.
{"series": "The hops that limit the travel of guests between the sites in zinc-blende ZnSe, at the charge -1", "what_changes": "the guest", "about": "These values are gathered from the members' own records, and the series may have further members that aren't given here. A pair of members is compared in the methods that have both. The methods disagree on it if two put it in opposite orders, each by more than any stated margin, and it's otherwise too close to tell if one is within that margin. Signs are counted likewise. A percentage is null where the mean size is within the margin. Agreement between methods doesn't show that they're right.", "quantities": [{"quantity": "the migration volume, in Å³", "methods_and_checks": ["Plane-wave PAW DFT, from supercells' stresses, with each method on its own lattice. This kind missed its check against measurements. The main methods missed five measured migration volumes, all small, by 93% of their mean size on average. Only one was in a host with a gap, germanium, where r²SCAN has the right sign but over twice the size. No saddle's anisotropy was checked. A migration volume can depend on the supercell's size, mostly in oxides and Ge. In r²SCAN a larger supercell changed 13 of 77 migration volumes by over 10% and 0.5 Å³, with a median of 19% among those. Ten of them were among the 32 in oxides, and two among the five in Ge."], "members": [{"member": "an interstitial Br", "note": "In PBEsol the saddle's structure lies level with the lowest form or below it, so there the hop's values are only differences between these two structures.", "r²SCAN": -8.5, "HSE06": -8.1, "PBEsol": -9.4}, {"member": "an interstitial Cl", "r²SCAN": -1.8, "HSE06": -1.3, "PBEsol": -2.6}, {"member": "an interstitial F", "r²SCAN": -1.4, "HSE06": -1.3, "PBEsol": -1.7}, {"member": "an interstitial H", "r²SCAN": -0.5, "HSE06": -0.5, "PBEsol": -0.5}, {"member": "an interstitial P", "note": "The atom that moves most is Zn. The stress and the energies under pressure disagree on this volume.", "r²SCAN": -0.5, "PBEsol": -1.4, "DD-r²SCAN": -0.1}], "agreement": {"margin": 0.7, "all methods": {"on_each_member's_sign": {"agree": 3, "disagree": 0, "too_close_to_tell": 2}, "on_each_pair's_order": {"agree": 7, "disagree": 0, "too_close_to_tell": 3}}, "PBEsol against r²SCAN": {"on_each_member's_sign": {"agree": 3, "disagree": 0, "too_close_to_tell": 2}, "on_each_pair's_order": {"agree": 7, "disagree": 0, "too_close_to_tell": 3}, "mean_difference": -0.58, "mean_absolute_difference_as_percent_of_the_mean_size": 22.8, "mean_absolute_difference_in_changes_between_members_as_percent_of_their_mean_size": 13.9}, "HSE06 against r²SCAN": {"on_each_member's_sign": {"agree": 3, "disagree": 0, "too_close_to_tell": 1}, "on_each_pair's_order": {"agree": 5, "disagree": 0, "too_close_to_tell": 1}, "mean_difference": 0.25, "mean_absolute_difference_as_percent_of_the_mean_size": 8.2, "mean_absolute_difference_in_changes_between_members_as_percent_of_their_mean_size": 7.4}}}]}